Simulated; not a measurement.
{"formula": "SrSc2O4", "space_group": "Pnma", "property": "effective masses", "method": {"name": "r²SCAN without spin–orbit coupling or phonons, as the bare bands' conductivity masses, averaged over each edge's carriers at 300 K", "program": "Our DFT code and BoltzTraP2 26.3.1", "known_error": "In our tests against HSE06 with spin–orbit coupling, r²SCAN's mean masses were 8% off for the electrons of 12 semiconductors and 13% off for the holes of nine, which were mostly too light."}, "notes": ["A carrier's mass is the harmonic mean over directions.", "The distance to the next band is the least at one k-point, among the states within 0.1 eV of the edge.", "The remaining notes are on the crystal's structure and ground state.", "The gap in r²SCAN is typically 20 to 30% too narrow, by our tests."], "caution": "The crystal's structure or ground state is in some doubt; see the notes after the results.", "structure": {"cell": {"a": 9.696, "b": 3.186, "c": 11.296}, "sites": [["Sr", "4c", 0.2447, 0.25, 0.1536], ["Sc", "4c", 0.0697, 0.25, 0.39], ["Sc", "4c", 0.0787, 0.25, 0.8939], ["O", "4c", 0.0745, 0.25, 0.5738], ["O", "4c", 0.2925, 0.25, 0.8403], ["O", "4c", 0.3834, 0.25, 0.5204], ["O", "4c", 0.4783, 0.25, 0.2834]], "relaxed_in": "r²SCAN", "starting_structure": "a calculated one from the Alexandria database"}, "values": {"electron_mass_mₑ": 0.91, "electron_masses_by_direction_mₑ": {"along b": 0.54, "along c": 1.1, "along a": 1.7}, "electron_density_of_states_mass_mₑ": 0.99, "effective_density_of_conduction_states_at_300_K_per_cm3": 2.5e+19, "conduction_bottom_at": "Γ", "distance_to_the_next_conduction_band_eV": 0.25, "hole_mass_mₑ": 2.4, "hole_masses_by_direction_mₑ": {"along a": 2.1, "along c": 2.1, "along b": 3.3}, "hole_density_of_states_mass_mₑ": 3.8, "effective_density_of_valence_states_at_300_K_per_cm3": 1.8e+20, "valence_top_at": "Γ", "distance_to_the_next_valence_band_eV": 0.0}, "ground_state": {"method": "r²SCAN", "program": "our DFT code", "energy_above_hull_meV_per_atom": 0, "magnetic_order": "none"}, "notes_on_the_results": {"notes": ["The remaining notes are on the crystal's structure and ground state.", "Only estimates put some other structures of this formula higher, so one may still be lower. They rest partly on a stored DFT result in ABINIT's r²SCAN, shifted by a fit to the scale of our DFT code's r²SCAN, and partly on a structure that a learned potential relaxed, and DFT didn't."]}, "run_times": {"this_property": ["Our DFT code, r²SCAN single point with band energies, 6 runs (28 atoms, 24 k-points): from 7 s (bands at 40 k-points) to 56 s (bands at 320 k-points) on 16 vCPUs (AMD EPYC), summing to 3.1 min.", "BoltzTraP2, band interpolation and Boltzmann transport (28 atoms, 12 bands, 443 irreducible k-points): 14 s on 4 vCPUs (AMD EPYC).", "Together these used 51 vCPU-minutes."]}}